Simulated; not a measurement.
{"formula": "CuGaTeSe", "space_group": "Cc", "property": "point defect", "of": {"defect": "F on Te's site"}, "method": {"name": "r²SCAN+rVV10 supercell at one k-point, searched from several starting structures in PBEsol, corrected for its size, and set against HSE06's band edges", "program": "VASP 6.6.1, with our DFT code for the band edges and the permittivity, and pydefect 0.10.1 for the correction"}, "notes": ["Charges from +1 to −1 were calculated, in a supercell of 48 atoms whose images lie 10.8 Å apart. There, at one mean-value k-point, away from Γ, VASP relaxed eleven defect structures with PBEsol, and then, with r²SCAN+rVV10, the best at each charge that the defect held. A relaxation stops, often at its first step in the second functional, once it is predicted to gain under 4 meV more in the first or 8 meV in the second, and that gain is counted. One that runs out of steps may have up to 50 meV left. The size correction (after Kumagai and Oba) uses a static permittivity of 12.4 to 13.5 by axis.", "F₂ is taken as no richer than at 1000 K and 1 bar, and all else is at 0 K.", "Only the nearest neighbours are listed, so longer bonds may be left out.", "The remaining notes are on the crystal's structure and ground state.", "r²SCAN+rVV10 puts Cu's and Ag's filled d levels too high, so such a compound's gap is typically 0.6 to 1.1 eV too narrow, and can close."], "structure": {"cell": {"a": 8.189, "b": 8.187, "c": 7.026, "beta": 125.01}, "sites": [["Cu", "4a", 0, 0.138, 0], ["Ga", "4a", 0.0242, 0.3854, 0.4995], ["Te", "4a", 0.1337, 0.1195, 0.7503], ["Se", "4a", 0.1417, 0.3725, 0.2492]], "relaxed_in": "r²SCAN+rVV10", "starting_structure": "a calculated one from the Open Quantum Materials Database"}, "values": {"host_band_gap_eV": 1.36, "stable_charges": [1, -1], "transition_levels": [{"charges": "+1/-1", "above_valence_band_eV": 0.69, "below_conduction_band_eV": 0.67}], "formation_energy_with_fermi_level_at_valence_band_top_eV": {"+1": 1.43, "0": 2.34, "-1": 2.81}, "formation_energy_with_fermi_level_in_mid_gap_eV": 2.11, "growth_for_these_energies": {"favours_the_defect": "most", "chemical_potentials_from_elements_at_0_K_eV": {"F": -3.77, "Te": -0.41}, "in_equilibrium_with": ["the phases into which the crystal would decompose, in its place", "solid CuGaSe₂ from the Materials Project", "solid CuGaTe₂ from the Materials Project", "solid Cu₅Ga (structure by analogy)", "solid GaF₃ from the Materials Project", "solid GaSe from the Materials Project"]}}, "ground_state": {"method": "r²SCAN+rVV10", "program": "our DFT code", "energy_above_hull_meV_per_atom": 14, "magnetic_order": "none"}, "notes_on_the_results": {"notes": ["Aligned by the mean electrostatic potential, HSE06's valence-band top lies 0.47 eV below r²SCAN+rVV10's, and its conduction-band bottom 0.22 eV above r²SCAN+rVV10's, whose gap is 0.67 eV with the supercell's settings. These values leave out spin–orbit coupling, which narrows the ground state's gap by 0.08 eV. Unless it is said below, a deep level stays put while those edges move, so its depth changes by that edge's shift.", "The level (+1/−1) takes more than one electron at once (negative U), and there the charge 0 lies 0.22 eV higher.", "At a charge of +1, it has 2 Ga at 2.00 to 2.03 Å, where Te had 2 Cu at 2.55 Å and 2 Ga at 2.62 Å (of which 2 Cu are now 3.69 to 3.82 Å away), and lies 1.1 Å off the site. At a charge of −1, it has 1 Ga at 1.89 Å and 1 Cu at 2.15 Å, where Te had 2 Cu at 2.55 Å and 2 Ga at 2.62 Å (of which 1 Cu is now 3.35 Å away and 1 Ga is now 3.23 Å away), and lies 1.0 Å off the site, and one Ga atom has moved 1.1 Å towards the defect's site.", "These energies put the crystal 14 meV per atom above its competing phases of other formulas, which is within the functional's error, so it is taken as level with them, which narrows the chemical potentials' range or fixes them.", "The following capture's numbers are only for information, and aren't settled, since its level may in truth be shallow. At a charge of 0 the defect can capture an electron from the conduction-band bottom, which frees 0.88 eV. The atoms then rearrange, by 12.6 amu^½ Å in mass-weighted distance, and give 0.89 eV to phonons, which is more than that, so it gives off no light. Of that relaxation, 0.02 eV is the correction for the cell's size, mostly for the ions' polarisation beyond it. The motion and its forces are only those within the cell. An atom moves by 1.5 Å or more, so that distance is too long if a like site lies nearer. By the forces that set off that motion, the phonons' mean energy is 17 meV, and so the Huang–Rhys factor is 51. The two states' parabolas cross 0.00 eV up, which is the classical barrier to capture without light. Any error in HSE06's gap passes into these energies. This capture is at the level (0/−1), 0.47 eV above the valence-band top and 0.88 eV below the conduction-band bottom. That isn't among the levels above, since the state at a charge of 0 misses being stable by 0.22 eV where it comes nearest. In that state, with one unpaired electron and 37% of the atoms' spin on one Ga, it has 2 Ga at 1.89 to 2.16 Å, where Te had 2 Cu at 2.55 Å and 2 Ga at 2.62 Å (of which 2 Cu are now 3.61 Å away), and lies 1.0 Å off the site."], "on_the_method": {"known_error": "Twenty donors' levels were 0.15 eV from measured ones on average, but the seven deeper than 0.1 eV were 0.4 off and the worst 1.4; formation energies were 0.5 eV off for Schottky and Frenkel pairs, nearly all in halides, and a like calculation of neutral oxygen vacancies was 0.8 eV off."}}, "run_times": {"this_property": ["Our DFT code, r²SCAN single point, 2 runs (8 atoms): 7 s (60 k-points) and 16 s (200 k-points) on 4 vCPUs (AMD EPYC).", "Our DFT code, r²SCAN single point with band energies (8 atoms, 128 k-points, bands at 172 k-points): 19 s on 16 vCPUs (AMD EPYC).", "Our DFT code, r²SCAN single point with band energies (8 atoms, 128 k-points, bands at 5 k-points): 12 s on 4 vCPUs (AMD EPYC).", "Our DFT code, HSE06 single point with band energies (8 atoms, 75 k-points, bands at 2 k-points): 2.0 min on 16 vCPUs (AMD EPYC).", "Our DFT code, r²SCAN single point with band energies (8 atoms, 100 k-points, bands at 4 k-points): 14 s on 4 vCPUs (AMD EPYC).", "Our DFT code, r²SCAN DFPT Γ-point phonons, permittivity and Born charges with their ground state (8 atoms, 200 k-points, further k-points of its own for the field's response): 4.8 min on 16 vCPUs (AMD EPYC).", "pydefect, finite-size charge corrections, 12 runs: 2 s each on 4 vCPUs (AMD EPYC), summing to 24 s.", "Its runs, timed or not, include those on the perfect crystal, and any on an element, but not those behind its hull of competing phases."]}}